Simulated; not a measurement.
{"formula": "YFe2GeC", "space_group": "Cmcm", "property": "Bader charges", "method": {"name": "r²SCAN, with Bader's analysis of the density", "program": "our DFT code", "known_error": "In our tests on over 100 crystals, our DFT code's and VASP's mean charges of an element differed by 0.01 e in the median, and by about 0.3 e at most, in perchlorates, where our DFT code's match a calculation with all the electrons."}, "notes": ["A Bader charge is not an oxidation state: in a salt it's usually smaller, and in an alloy it also counts how the atoms share the space.", "Our own script averages the atoms' charges, and gives any maximum of the density on a bond between two like atoms of a non-metal or metalloid to those atoms.", "Electrons between the atoms, as in an electride, count as an atom's unless the density has a maximum there.", "The remaining notes are on the crystal's structure and ground state.", "r²SCAN puts the magnetic metals Cr, Fe and Co too low in energy beside many of their compounds, so one that has been made can seem unstable, most of all where that element is among its competing phases.", "r²SCAN can give a metal moments that are too large, or that the real one lacks, and can choose the wrong order."], "values": {"mean_charges_e": {"Y": 1.82, "Fe": 0.25, "Ge": -0.78, "C": -1.55}, "mean_basin_volumes_Å3": {"Y": 13.8, "Fe": 12.5, "Ge": 18.3, "C": 13.8}}, "structure": {"cell": {"a": 3.629, "b": 10.86, "c": 7.202}, "sites": [["Y", "4c", 0, 0.4609, 0.25], ["Fe", "8f", 0, 0.1637, 0.0523], ["Ge", "4c", 0, 0.7349, 0.25], ["C", "4a", 0, 0, 0]], "relaxed_in": "r²SCAN", "starting_structure": "a calculated one from the Alexandria database"}, "ground_state": {"method": "r²SCAN", "program": "our DFT code", "energy_above_hull_meV_per_atom": 33, "magnetic_order": "antiferromagnetic"}, "run_times": {"this_property": ["Our DFT code, r²SCAN single point with Bader charges (20 atoms, 300 k-points, spin-polarised): 72 s on 16 vCPUs (AMD EPYC)."]}}